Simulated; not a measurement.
{"formula": "SrCa3Mn2O8", "space_group": "P4mm", "property": "phonon spectrum", "method": {"name": "harmonic phonons by finite displacements in r²SCAN+U", "program": "Our DFT code for the forces and phonopy 4.13 for the dynamical matrices, with our own scripts for the force constants, their interpolation and the sums", "known_error": "In our tests of r²SCAN, 11 of 136 crystals with a measured structure had an imaginary mode, and in 7 crystals whose lowest mode was at 20i to 73i cm⁻¹, VASP's lay within 9 cm⁻¹ of it. Those tests had phonopy's usual interpolation, and not this one, which hasn't been tested against measurement. It's least sure for the softest sound waves, which it can make too stiff or too soft, above all in layers, chains or molecules."}, "notes": ["The force constants are from frozen waves at 6 distinct wavevectors, on a superlattice that is at least 7 Å across.", "Its magnetic state has less symmetry than its space group, as has any distortion that comes with it, which can split modes, and where it makes two kinds of one named point, the softer is listed.", "The LO–TO splitting is from Born charges and ε∞ found by perturbation theory in our DFT code with PBEsol+U, on the crystal as relaxed in PBEsol+U, with a U of 3.9 eV on Mn, so the longitudinal modes and the highest frequency are less sure than the rest.", "The optical frequencies at Γ are without the shift of the longitudinal modes.", "The zone's boundary is listed only where a wave doubles the cell.", "A negative frequency is an imaginary one.", "The remaining notes are on the crystal's structure and ground state.", "In our tests on oxides, the gap in r²SCAN with a U missed measured ones by 0.5 eV on average, and was about as often too wide as too narrow.", "r²SCAN+U can choose the wrong magnetic order, or give one to a crystal that really has none."], "caution": "Some of these results are doubtful; see the notes after them.", "values": {"has_imaginary_modes": true, "most_imaginary_frequency_cm-1": -136, "most_imaginary_at": "A", "highest_frequency_cm-1": 864, "optical_frequencies_at_gamma_cm-1": [92, 92, 127, 127, 149, 149, 157, 157, 180, 181, 181, 212, 242, 255, 255, 267, 271, 271, 292, 294, 294, 301, 315, 315, 317, 344, 344, 354, 354, 389, 446, 473, 577, 595, 595, 608, 608, 632, 662], "highest_longitudinal_frequency_at_gamma_cm-1": 787, "frequencies_at_zone_boundary_cm-1": {"M": [-136, -79, -79, 83, 111, 112, 150, 150, 169, 169, 171, 187, 187, 199, 233, 233, 243, 243, 267, 267, 316, 316, 319, 331, 398, 405, 405, 421, 421, 462, 471, 478, 478, 486, 486, 530, 532, 549, 686, 697, 855, 864], "A": [-136, -73, -73, 83, 107, 108, 151, 152, 163, 163, 174, 199, 199, 205, 216, 216, 235, 239, 286, 286, 305, 305, 320, 332, 396, 411, 411, 416, 416, 464, 468, 480, 480, 485, 485, 532, 536, 546, 686, 697, 855, 864], "X": [45, 128, 132, 135, 138, 143, 145, 166, 171, 175, 193, 200, 202, 209, 230, 249, 261, 265, 269, 305, 312, 312, 326, 338, 339, 341, 346, 359, 385, 395, 405, 440, 453, 502, 507, 558, 558, 572, 575, 590, 812, 824], "Z": [54, 54, 62, 62, 105, 110, 138, 138, 144, 144, 158, 158, 181, 181, 230, 257, 257, 262, 269, 269, 284, 292, 294, 294, 297, 315, 315, 317, 345, 345, 353, 354, 445, 451, 533, 595, 595, 608, 608, 619, 669, 701], "R": [55, 128, 134, 139, 139, 141, 144, 154, 175, 177, 184, 200, 202, 203, 246, 252, 269, 272, 280, 294, 305, 312, 312, 326, 338, 340, 341, 359, 392, 398, 418, 444, 448, 495, 507, 559, 560, 573, 575, 590, 812, 824]}, "dispersion_cm-1": {"(ζ, 0, 0)": {"ζ = 0": [0, 0, 0, 92, 92, 127, 127, 149, 150, 157, 172, 180, 181, 206, 212, 242, 255, 255, 267, 271, 271, 292, 294, 294, 301, 315, 315, 317, 344, 350, 354, 389, 446, 448, 473, 577, 595, 602, 608, 632, 662, 787], "ζ = 1/4*": [96, 99, 114, 125, 135, 143, 148, 150, 162, 174, 175, 188, 202, 211, 224, 237, 245, 262, 264, 278, 287, 298, 298, 313, 326, 327, 345, 350, 358, 369, 395, 417, 446, 469, 478, 544, 578, 586, 596, 600, 780, 809], "ζ = 1/2": [45, 128, 132, 135, 138, 143, 145, 166, 171, 175, 193, 200, 202, 209, 230, 249, 261, 265, 269, 305, 312, 312, 326, 338, 339, 341, 346, 359, 385, 395, 405, 440, 453, 502, 507, 558, 558, 572, 575, 590, 812, 824]}, "(ζ, ζ, 0)": {"ζ = 0": [0, 0, 0, 92, 92, 127, 127, 149, 150, 157, 172, 180, 181, 206, 212, 242, 255, 255, 267, 271, 271, 292, 294, 294, 301, 315, 315, 317, 344, 350, 354, 389, 446, 448, 473, 577, 595, 602, 608, 632, 662, 787], "ζ = 1/4*": [101, 116, 124, 134, 140, 152, 161, 166, 170, 179, 183, 201, 203, 209, 216, 218, 239, 240, 251, 272, 285, 292, 307, 314, 354, 373, 374, 394, 396, 399, 408, 428, 442, 466, 482, 536, 564, 572, 622, 636, 809, 822], "ζ = 1/2": [-136, -79, -79, 83, 111, 112, 150, 150, 169, 169, 171, 187, 187, 199, 233, 233, 243, 243, 267, 267, 316, 316, 319, 331, 398, 405, 405, 421, 421, 462, 471, 478, 478, 486, 486, 530, 532, 549, 686, 697, 855, 864]}, "(0, 0, ζ)": {"ζ = 0": [0, 0, 0, 92, 92, 127, 127, 149, 149, 157, 157, 180, 181, 181, 213, 255, 255, 255, 271, 271, 285, 292, 294, 294, 302, 315, 315, 317, 344, 344, 354, 354, 443, 451, 530, 595, 595, 608, 608, 623, 661, 688], "ζ = 1/4*": [30, 30, 55, 81, 81, 132, 133, 147, 147, 154, 158, 158, 181, 181, 224, 256, 256, 259, 270, 270, 284, 292, 294, 294, 300, 315, 315, 317, 344, 344, 353, 354, 444, 451, 532, 595, 595, 608, 608, 621, 665, 695], "ζ = 1/2": [54, 54, 62, 62, 105, 110, 138, 138, 144, 144, 158, 158, 181, 181, 230, 257, 257, 262, 269, 269, 284, 292, 294, 294, 297, 315, 315, 317, 345, 345, 353, 354, 445, 451, 533, 595, 595, 608, 608, 619, 669, 701]}}, "density_of_states": {"bin_width_cm-1": 50, "percent_of_modes": [1, 2, 12, 14, 11, 10, 9, 9, 9, 5, 3, 6, 3, 1, 0, 1, 3, 0], "percent_imaginary": 0.8}, "mean_frequency_cm-1": null, "zero_point_energy_meV_per_atom": null, "vibrational_entropy_J_per_K_mol_atoms": null, "isochoric_heat_capacity_J_per_K_mol_atoms": null}, "structure": {"cell": {"a": 3.717, "c": 11.996}, "sites": [["Sr", "1a", 0, 0, 0], ["Ca", "1a", 0, 0, 0.2929], ["Ca", "1b", 0.5, 0.5, 0.4995], ["Ca", "1b", 0.5, 0.5, 0.786], ["Mn", "1a", 0, 0, 0.6413], ["Mn", "1b", 0.5, 0.5, 0.1516], ["O", "1a", 0, 0, 0.4817], ["O", "1a", 0, 0, 0.8003], ["O", "1b", 0.5, 0.5, 0.3108], ["O", "1b", 0.5, 0.5, 0.9857], ["O", "2c", 0.5, 0, 0.1535], ["O", "2c", 0.5, 0, 0.6422]], "relaxed_in": "r²SCAN+U (U = 1.7 eV on Mn)", "starting_structure": "a calculated one from the Materials Project"}, "ground_state": {"method": "r²SCAN+U", "program": "our DFT code", "energy_above_hull_meV_per_atom": 14, "magnetic_order": "antiferromagnetic"}, "notes_on_the_results": {"notes": ["For the interpolation, each force constant, apart from the dipoles' part, which is summed by Ewald's method, is shared among its pair's periodic images, with weights that fall as the seventh power of their distance, and the shares are then adjusted to meet Born and Huang's conditions of rotational invariance and zero stress. That leaves the modes at the superlattice's own wavevectors as they were calculated.", "There are imaginary modes at 2 of the 6 wavevectors that were calculated. The lowest calculated mode is 136i cm⁻¹ at A. It has 100% of its kinetic energy on O, and moves the atoms mostly perpendicular to c. O moves furthest. So the crystal would distort at 0 K, unless zero-point motion prevents it. Heat can make such a structure stable, which harmonic phonons can't show.", "The sums over the modes don't count as values, since they need every mode to be real. With every imaginary mode, which is 0.8% of all, taken as a real one of the same size, the sums over the zone give a mean frequency of 330 cm⁻¹, a zero-point energy of 61.4 meV per atom, and at 298 K an entropy of 20.4 and a heat capacity of 19.8 J/(K·mol of atoms).", "The forces are those of its calculated antiferromagnetic order at 0 K.", "The dispersion's lines are in the reciprocal axes of the conventional cell, and run from Γ up to the wave that doubles the primitive cell. A point with * is interpolated, which is least sure for the lowest branches, and can make a real mode imaginary, or an imaginary one real. At ζ = 0 the longitudinal modes have their shift for that direction. On a superlattice under 10 Å across, a low mode with * can be off by half or more, as one was in our test of HfVGe. The moments make some equivalent directions unlike. Each line is only one of those, and its indices don't say which."]}, "run_times": {"this_property": ["Our DFT code, r²SCAN+U single point, 113 runs (spin-polarised): from 29 s (28 atoms, 72 k-points) to 1.8 min (56 atoms, 36 k-points) on 16 vCPUs, summing to 2.0 h.", "Our DFT code, PBEsol+U single point (28 atoms, 36 k-points, spin-polarised): 38 s on 4 vCPUs (AMD EPYC).", "Our DFT code, PBEsol+U single point, 2 runs (28 atoms, spin-polarised): 21 s (128 k-points) and 23 s (144 k-points) on 16 vCPUs (AMD EPYC).", "Our DFT code, PBEsol+U relaxation (28 atoms, 60 k-points, spin-polarised, 5 steps): 20 s on 16 vCPUs (AMD EPYC).", "Our DFT code, PBEsol+U single point with band energies, 2 runs (28 atoms, 144 k-points, spin-polarised): 26 s (bands at 10 k-points) and 64 s (bands at 99 k-points) on 16 vCPUs (AMD EPYC).", "Our DFT code, PBEsol+U DFPT permittivity and Born charges with their ground state (28 atoms, 72 k-points, further k-points of its own for the field's response, spin-polarised): 2.0 min on 16 vCPUs (AMD EPYC).", "phonopy, phonon spectrum and thermal properties from given force constants (14 atoms): 3 s on 4 vCPUs (AMD EPYC).", "phonopy, phonon spectrum and thermal properties from given force constants (14 atoms): 23 s on 1 vCPU (Intel Xeon).", "phonopy, phonon density of states from given force constants (14 atoms): 7 s on 1 vCPU (Intel Xeon).", "phonopy, phonon dispersion from given force constants (14 atoms): 1 s on 1 vCPU (Intel Xeon).", "Together these used 33 vCPU-hours."]}}